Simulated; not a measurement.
{"formula": "MnFe(PO4)2", "space_group": "Pmn2_1", "property": "refractive index and optical absorption", "method": {"name": "r²SCAN+U by independent particles, moved to HSE06's gap, without excitons, local fields, phonons or spin–orbit coupling", "program": "dft", "known_error": "We have no test on magnets, and in our tests on 54 other crystals with direct gaps over 1.2 eV, it missed the refractive index measured below the gap by 3% on average."}, "notes": ["In a magnet one shift for all transitions is crude, and those within an ion's own shell, which colour many such crystals, are missing.", "The onsets share the error of HSE06's gap. In our tests on 44 magnetic insulators of 3d metals, HSE06 missed the measured gap, mostly an edge of absorption, by 0.7 eV on average, and was usually too wide.", "Coordinates of k are in the reciprocal axes of the conventional cell.", "The remaining notes are on the crystal's structure and ground state.", "In our tests on oxides, the gap in r²SCAN with a U missed measured ones by 0.5 eV on average, and was about as often too wide as too narrow.", "r²SCAN+U can choose the wrong magnetic order, or give one to a crystal that really has none."], "structure": {"cell": {"a": 5.898, "b": 9.765, "c": 4.81}, "sites": [["Mn", "2a", 0, 0.0354, 0], ["Fe", "2a", 0, 0.5249, 0.377], ["P", "2a", 0, 0.3446, 0.8255], ["P", "2a", 0, 0.8487, 0.5205], ["O", "2a", 0, 0.1914, 0.7655], ["O", "2a", 0, 0.3688, 0.136], ["O", "2a", 0, 0.6951, 0.5708], ["O", "2a", 0, 0.8735, 0.2061], ["O", "4b", 0.2021, 0.4189, 0.6777], ["O", "4b", 0.2035, 0.9185, 0.6665]], "relaxed_in": "r²SCAN+U (U = 1.7 eV on Mn and 2.5 eV on Fe)", "starting_structure": "a calculated one from the Alexandria database"}, "values": {"refractive_index_at_long_wavelengths": 1.85, "electronic_permittivity": 3.43, "refractive_index_at_589_nm": 1.92, "refractive_index_at_589_nm_by_polarisation": {"along a": 1.92, "along b": 1.97, "along c": 1.86}, "birefringence_at_long_wavelengths": 0.087, "birefringence_at_589_nm": 0.107, "abbe_number": 15, "onset_of_direct_absorption_at_1_per_μm_eV": 3.05, "onset_above_band_gap_eV": 0.0, "onset_of_direct_absorption_at_10_per_μm_eV": 3.24, "direct_absorption_at_589_nm_per_μm": 0, "efficiency_of_an_ideal_solar_cell_0.5_μm_thick_by_direct_absorption_percent": 3.4}, "ground_state": {"method": "r²SCAN+U", "program": "dft", "energy_above_hull_meV_per_atom": 11, "magnetic_order": "antiferromagnetic"}, "notes_on_the_results": {"notes": ["Every transition is moved up by 1.44 eV, which makes the least direct gap 3.05 eV, as in HSE06. That is also its band gap.", "The transition across r²SCAN+U's least direct gap, at the zone-boundary point k = (0, 0.5, 0.5), is weak: its Kane energy 2|p|²/m is 0.24 eV, as a mean over polarisations (0.73 along a, 0.00 along b and 0.00 along c). No transition at that point up to 3.0 eV higher has a mean Kane energy of 1 eV.", "Some polarisation reaches 1 per μm at 3.05 eV, and at 3.84 eV all of them do, a spread of 0.79 eV. By axis, it is first reached at 3.05 eV along a, 3.82 eV along b and 3.84 eV along c. In between, the strongest absorption falls back to 0.69 per μm, at 3.62 eV.", "Up to 10 eV, the mean ε₂, smoothed, has peaks of 0.78 at 3.2 eV, 2.7 at 4.5 eV, 2.2 at 6.0 eV and 1.2 at 9.5 eV.", "The mean indices, the absorption, its onsets and the efficiency are from n and k averaged over the three principal polarisations, whose permittivities are the eigenvalues of the complex tensor. The electronic permittivity is the mean of those eigenvalues in the static limit, and so needn't be the mean index squared.", "Sunlight (AM1.5G) offers 1.6 mA/cm² above the band gap of 3.05 eV, of which a film 500 nm thick on a mirror, with no reflection at its front, absorbs 1.4. With only the radiative loss of a perfect absorber with that gap, a film's efficiency would be 3.4%."]}, "run_times": {"this_property": ["HSE06 single point with band energies (24 atoms, 32 k-points, bands at 1 k-point, spin-polarised): 80 s on 16 vCPUs (AMD EPYC).", "r²SCAN+U single point with independent-particle optics, 2 runs (24 atoms, 144 k-points, spin-polarised): 71 s (1 k-point for the optics, 53 empty bands) and 25 min (84 empty bands) on 16 vCPUs.", "Together these used 7.3 vCPU-hours."]}}